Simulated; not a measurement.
{"formula": "Ca2Pd2Hg", "space_group": "Immm", "property": "plasma frequency and Fermi velocity", "method": {"name": "r²SCAN", "program": "The DFT code and BoltzTraP2 26.3.1", "known_error": "In our tests on 28 metals, its plasma frequencies missed the measured ones by 13% in the median and were mostly too high, most of all in the magnets Fe and FeSn, at 1.7 and 2.6 times the measured."}, "notes": ["BoltzTraP2 interpolated the bands from 766 irreducible k-points. The sums over the Fermi surface are at 300 K, without spin–orbit coupling. The plasma frequency is Drude's, unscreened. All electrons are taken to have one mean free path λ, which isn't calculated. Correlations that make electrons heavier are left out."], "structure": {"cell": {"a": 4.511, "b": 5.877, "c": 8.494}, "sites": [["Ca", "4i", 0, 0, 0.298], ["Pd", "4g", 0, 0.2719, 0], ["Hg", "2b", 0, 0.5, 0.5]], "relaxed_in": "r²SCAN", "starting_structure": "a calculated one, made by putting other elements into a structure from the Materials Project or the Crystallography Open Database and relaxing it with the learned potential PET-OMat"}, "values": {"plasma_frequency_eV": 5.17, "rms_fermi_velocity_1e5_m_per_s": 7.39, "resistivity_times_mean_free_path_1e-16_ohm_m2": 14.3, "lowest_plasma_frequency_eV": 4.51, "highest_plasma_frequency_eV": 6.16, "resistivity_times_mean_free_path_along_best_axis_1e-16_ohm_m2": 10.5, "resistivity_times_mean_free_path_along_worst_axis_1e-16_ohm_m2": 19.7}, "ground_state": {"method": "r²SCAN", "program": "dft", "energy_above_hull_meV_per_atom": 0, "magnetic_order": "none"}, "notes_on_the_results": {"notes": ["The plasma frequency is 6.16 eV along a, 4.66 along b and 4.51 along c, with a root mean square of 5.17. On their own k-mesh, these sums have 0.42 states per eV and atom at the Fermi level.", "The resistivity times λ is 10.5 × 10⁻¹⁶ Ω m² along a, 15.8 along b and 19.7 along c, with a harmonic mean of 14.3."]}, "run_times": {"this_property": ["r²SCAN single point with band energies, 2 runs (5 atoms, 576 k-points): 17 s (bands at 115 k-points) and 20 s (bands at 298 k-points) on 4 vCPUs (Intel Xeon).", "r²SCAN single point with band energies, 3 runs (5 atoms, 576 k-points): from 13 s (bands at 766 k-points) to 14 s (bands at 320 k-points) on 16 vCPUs (Intel Xeon), summing to 41 s.", "BoltzTraP2, band interpolation and Boltzmann transport, 3 runs (5 atoms, 4 bands): from 10 s (115 irreducible k-points) to 16 s (298 irreducible k-points) on 4 vCPUs (Intel Xeon), summing to 36 s.", "Together these used 16 vCPU-minutes."]}}